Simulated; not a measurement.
{"formula": "AlNbO4", "space_group": "C2/m", "property": "effective masses", "method": {"name": "r²SCAN without spin–orbit coupling or phonons, as the bare bands' conductivity masses, averaged over each edge's carriers at 300 K", "program": "The DFT code and BoltzTraP2 26.3.1", "known_error": "We have no test on bands as narrow as its holes', whose masses depend strongly on the functional, and whose real carriers often hop as small polarons, while in our tests the electrons' masses of 12 semiconductors were 8% off HSE06's."}, "notes": ["A carrier's mass is the harmonic mean over directions.", "The distance to the next band is the least at one k-point, among the states within 0.1 eV of the edge.", "A density-of-states mass gives the effective density of states at 300 K, and can lie under the conductivity mass where a band isn't parabolic.", "Values are capped at 50 mₑ. A heavier mass is only rough, and the interpolation's noise can make it far too light.", "Coordinates of k are in the reciprocal axes of the conventional cell.", "The remaining notes are on the crystal's structure and ground state.", "In a wide-gap oxide of Ti, V, Nb, Ta, Mo or W, the gap in r²SCAN is typically 0 to 15% below the measured edge of absorption, by our tests."], "caution": "The crystal's structure or ground state is in some doubt; see the notes after the results.", "values": {"electron_mass_mₑ": 2.3, "electron_masses_by_direction_mₑ": {"along b": 0.97, "along a": 3.9, "along c": "over 50"}, "electron_density_of_states_mass_mₑ": 1.8, "effective_density_of_conduction_states_at_300_K_per_cm3": 6.3e+19, "conduction_bottom_at": "zone-boundary point k = (0, 0, 0.5)", "distance_to_the_next_conduction_band_eV": 0.01, "hole_mass_mₑ": 9.4, "hole_masses_by_direction_mₑ": {"along b": 5.6, "along a": 7.0, "along c": "over 50"}, "hole_density_of_states_mass_mₑ": 5.1, "effective_density_of_valence_states_at_300_K_per_cm3": 2.9e+20, "valence_top_at": "near k = (1, 0.21, −0.25)", "distance_to_the_next_valence_band_eV": 0.08}, "structure": {"cell": {"a": 12.108, "b": 3.766, "c": 37.151, "beta": 90.74}, "sites": [["Al", "4i", 0.0141, 0, 0.2206], ["Al", "4i", 0.1445, 0, 0.0524], ["Al", "4i", 0.1831, 0, 0.3875], ["Al", "4i", 0.3073, 0, 0.115], ["Al", "4i", 0.3528, 0, 0.5538], ["Al", "4i", 0.4778, 0, 0.2798], ["Nb", "4i", 0.0104, 0, 0.1228], ["Nb", "4i", 0.1543, 0, 0.9548], ["Nb", "4i", 0.1808, 0, 0.29], ["Nb", "4i", 0.3101, 0, 0.2116], ["Nb", "4i", 0.3506, 0, 0.4563], ["Nb", "4i", 0.4797, 0, 0.3774], ["O", "4i", 0.0032, 0, 0.9389], ["O", "4i", 0.0066, 0, 0.2741], ["O", "4i", 0.023, 0, 0.383], ["O", "4i", 0.0264, 0, 0.1711], ["O", "4i", 0.1408, 0, 0.0026], ["O", "4i", 0.1456, 0, 0.7836], ["O", "4i", 0.1575, 0, 0.1048], ["O", "4i", 0.1621, 0, 0.8902], ["O", "4i", 0.165, 0, 0.228], ["O", "4i", 0.176, 0, 0.4404], ["O", "4i", 0.1927, 0, 0.5493], ["O", "4i", 0.194, 0, 0.3381], ["O", "4i", 0.2934, 0, 0.1636], ["O", "4i", 0.3152, 0, 0.0598], ["O", "4i", 0.3196, 0, 0.9488], ["O", "4i", 0.3263, 0, 0.2734], ["O", "4i", 0.3346, 0, 0.394], ["O", "4i", 0.3457, 0, 0.6067], ["O", "4i", 0.3622, 0, 0.7155], ["O", "4i", 0.3637, 0, 0.5044], ["O", "4i", 0.4668, 0, 0.118], ["O", "4i", 0.4667, 0, 0.3292], ["O", "4i", 0.4852, 0, 0.2268], ["O", "4i", 0.4958, 0, 0.4397]], "relaxed_in": "r²SCAN", "starting_structure": "a calculated one from the Materials Project"}, "ground_state": {"method": "r²SCAN", "program": "dft", "energy_above_hull_meV_per_atom": 14, "magnetic_order": "none"}, "notes_on_the_results": {"notes": ["Electrons, whose edge lies at the zone-boundary point k = (0, 0, 0.5): 0.97 mₑ along b, 3.88 along a and 140 along c, with a harmonic mean of 2.32. Their density-of-states mass, with all bands and valleys, is 1.84 mₑ. At the edge's own wavevector, the next band lies 0.06 eV higher. Among the states within 0.1 eV of the edge, that vertical distance falls to about 0.01 eV.", "Holes, whose edge lies at a point near k = (1, 0.21, −0.25): 5.64 mₑ along b, 6.98 along a and over 100000 along c, with a harmonic mean of 9.36. Their density-of-states mass, with all bands and valleys, is 5.10 mₑ. At the edge's own wavevector, the next band lies 0.27 eV lower. Among the states within 0.1 eV of the edge, that vertical distance falls to about 0.08 eV.", "The remaining notes are on the crystal's structure and ground state.", "The crystal's relaxation began in space group P-1 with 72 atoms in the primitive cell, and ended within 0.03 Å of the higher symmetry of space group C2/m.", "The crystal lies 14 meV per atom above another structure of this formula, one from the Materials Project in space group C2/m too but with its atoms arranged differently."]}, "run_times": {"this_property": ["r²SCAN single point with band energies, 5 runs (72 atoms, 24 k-points): from 28 s (bands at 2 k-points) to 2.2 min (bands at 320 k-points) on 16 vCPUs, summing to 7.6 min.", "BoltzTraP2, band interpolation and Boltzmann transport (72 atoms, 10 bands, 170 irreducible k-points): 4 s on 4 vCPUs (AMD EPYC).", "Together these used 2.0 vCPU-hours."]}}